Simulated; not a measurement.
{"title": "The residual resistivity of NiSi (MnP type) with Mg on sites of Si, 3.1 for each 100 of all its sites, which is 6% of its Si sites", "composition, at.%": {"Ni": 50.0, "Si": 46.9, "Mg": 3.1}, "the perfect crystal": "NiSi (MnP type), Pnma (62)", "series": ["The residual resistivity of NiSi (MnP type) with Mg on sites of Si", "The residual resistivity of NiSi (MnP type) with defects, about 3 for each 100 of all the crystal's sites", "The residual resistivity of silicides with Mg on sites of Si, about 3 for each 100 of all the crystal's sites"], "method": "The Kubo–Greenwood formula, summed by our own script on the levels and velocities of plane-wave PAW DFT in VASP 6.6.1, in r²SCAN, PBEsol and LDA, all on structures that PBEsol relaxed at 400 eV on 2×2×2 k-points. Each method has one self-consistent run on each cell, on 8 other inequivalent k-points, at 400 eV, with a Gaussian smearing of 0.1 eV and the PBE PAW datasets Mg, Si and Ni. These cells have no spin, since PBEsol, begun with parallel moments, had kept none over 0.15 μB by the end of its relaxation, though its iterations can lose weak ones. A periodic cell conducts perfectly by itself, so each one's conductivity, as a mean over directions, was summed with an added scattering rate η of 0.1 to 0.5 eV (a Lorentzian's half width), and fitted to 1/(ρ + aη) + cη. The result is the cells' mean ρ, and the extrapolation is our own. The atoms are at rest, so it leaves out phonons, as well as grain boundaries, surfaces, spin–orbit coupling and localisation beyond the cell.", "structures found by": "Three supercells of different shapes each had 96 Ni and 96 Si sites. In each, 6 random Si atoms were replaced by Mg. Each cell was shaken and relaxed on the learned potential PET-MAD, and PBEsol then relaxed its atoms and its cell. The disorder is frozen in, and wasn't annealed. We didn't calculate whether the crystal would hold so much, or would hold it in this form, so a real film may instead have other defects, clusters or a second phase.", "our tests": "We compared about 680 of our results with about 3 defects for each 100 sites, in PBEsol, with the dilute limit by another method and program, which they needn't match exactly. In hosts with ample carriers, about 530 defects with no spin gave a median of 0.99 times that limit, with four fifths between 0.78 and 1.22 times, and all between 0.3 and 2.5. Another 70 weak scatterers, whose limit is under 5 µΩ·cm, gave 0.8 to 2.3 times, and 34 that were run with spin 0.2 to 1.9. In semimetals and other hosts with few carriers, 46 gave 0.1 to 3.3 times. That leaves out the cases that we call unresolved and ten whose guests lay in another place, and no larger amount was compared. The functionals share these errors, so their spread is no bound on them.", "lab check": "This method narrowly passed its lab check on crystals. r²SCAN (or PBEsol, for three with moments) was off by a factor of 1.32 on average, where our limit for passing is 1.35, against the measured residual resistivities of 21 crystals with 2 to 26% of vacancies or solutes. It gave 0.6 to 1.3 times the measured value, but 3.5 times for one nitride whose perfect crystal is unstable. It put in the right order all ten pairs that differ only in amount, and whose measured values differ by over 20%. None had interstitials or exchanged atoms, and none was of NiAl, TiN, Ru, Mo, Rh or Ir.", "doubts": ["Some of these results are doubtful; see the notes after them."], "results": {"r²SCAN": {"the residual resistivity, in µΩ·cm": 23.8, "the same from each cell alone, µΩ·cm": [15.8, 29.6, 25.9], "the same from η of 0.2 to 0.6 eV, µΩ·cm": 27.8, "the same for the perfect crystal, which should give zero, µΩ·cm": 0.9, "states at the Fermi level, per eV and atom": 0.23, "the perfect crystal's states there": 0.26}, "PBEsol": {"the residual resistivity, in µΩ·cm": 22.7, "the same from each cell alone, µΩ·cm": [14.9, 28.5, 24.7], "the same from η of 0.2 to 0.6 eV, µΩ·cm": 26.9, "the same for the perfect crystal, which should give zero, µΩ·cm": 1.0, "states at the Fermi level, per eV and atom": 0.25, "the perfect crystal's states there": 0.27}, "LDA": {"the residual resistivity, in µΩ·cm": 22.5, "the same from each cell alone, µΩ·cm": [14.7, 28.3, 24.5], "the same from η of 0.2 to 0.6 eV, µΩ·cm": 26.7, "the same for the perfect crystal, which should give zero, µΩ·cm": 0.9, "states at the Fermi level, per eV and atom": 0.25, "the perfect crystal's states there": 0.27}}, "the methods' range, as % of their mean": 6, "the resistivity over the number of defects for each 100 of all the sites, µΩ·cm": {"r²SCAN": 7.6, "PBEsol": 7.3, "LDA": 7.2}, "each element's rough share of the states at the Fermi level within the atoms' spheres, in r²SCAN, %": {"Ni": 82, "Si": 18, "Mg": 0}, "the relaxed cells, in PBEsol": {"density, g/cm³": 6.01, "the perfect crystal's density, g/cm³": 6.09, "swelling over the perfect crystal with as many sites, % by volume (unsure by 0.5 points or more)": 1.0, "the largest principal strain of any cell against the perfect crystal, at equal volumes, % (unsure by up to 2 points)": 1.0, "rms move of the atoms from their sites, Å": 0.1, "shortest and typical distance from an atom of the first element to the nearest of the second, Å": {"Mg–Mg": [2.83, 4.49], "Mg–Si": [2.63, 2.72], "Mg–Ni": [2.36, 2.44], "Si–Si": [2.53, 2.64], "Si–Ni": [2.19, 2.27], "Ni–Ni": [2.48, 2.63]}}, "the first cell": {"vectors, Å": [[-0.011, 6.597, -11.171], [-10.372, -6.599, -5.597], [-10.361, 6.599, 5.577]], "atoms, Å": [["Mg", -14.54, 4.12, 0.61], ["Mg", -8.72, 2.49, -7.73], ["Mg", -8.72, 2.49, -2.14], ["Mg", -6.83, 7.4, -9.07], ["Mg", -17.2, 4.16, -9.03], ["Mg", -17.3, 7.31, -8.99], ["Si", -14.63, 0.83, -5.13], ["Si", -13.93, 2.48, -2.33], ["Si", -11.24, 2.46, -0.58], ["Si", -12.03, 0.84, -3.26], ["Si", -14.6, 0.89, 0.46], ["Si", -13.87, 9.04, -8.01], ["Si", -11.3, 9.06, -6.07], ["Si", -11.97, 7.4, -8.82], ["Si", -14.64, 4.11, -10.67], ["Si", -13.84, 5.78, -7.89], ["Si", -11.36, 5.79, -6.0], ["Si", -12.04, 4.12, -8.84], ["Si", -14.63, 4.12, -5.11], ["Si", -13.93, 5.73, -2.31], ["Si", -11.35, 5.81, -0.43], ["Si", -12.03, 4.09, -3.31], ["Si", -3.54, -0.79, -2.35], ["Si", -11.31, 12.37, -6.08], ["Si", -12.03, 4.13, 2.21], ["Si", -14.63, 7.43, -5.13], ["Si", -3.54, 2.48, -7.93], ["Si", -11.3, 9.05, -0.45], ["Si", -12.05, 7.4, -3.25], ["Si", -9.48, -2.4, -5.18], ["Si", -8.69, -0.82, -2.36], ["Si", -6.07, 5.68, -11.57], ["Si", -6.79, -2.5, -3.27], ["Si", -9.42, 0.88, -10.66], ["Si", -6.16, 2.48, -6.1], ["Si", -6.85, 0.85, -8.87], ["Si", -9.38, 0.83, -5.17], ["Si", -6.17, 2.51, -0.44], ["Si", -6.9, 0.85, -3.21], ["Si", -9.37, 0.79, 0.44], ["Si", -8.72, 9.04, -7.96], ["Si", -6.16, 9.01, -6.04], ["Si", -9.49, 4.02, -10.76], ["Si", -8.7, 5.72, -7.98], ["Si", -6.06, 5.88, -6.05], ["Si", -6.81, 4.15, -8.77], ["Si", -9.4, 4.13, -5.14], ["Si", -8.71, 5.79, -2.39], ["Si", -6.05, 5.82, -0.42], ["Si", -6.85, 4.16, -3.28], ["Si", -9.46, 4.22, 0.38], ["Si", -8.69, 5.77, 3.31], ["Si", -16.54, 5.77, -11.52], ["Si", -6.85, 4.09, 2.37], ["Si", -9.49, 7.36, -5.15], ["Si", -8.71, 9.04, -2.34], ["Si", -16.52, 2.51, -6.09], ["Si", -6.83, 7.46, -3.21], ["Si", -9.43, 7.41, 0.46], ["Si", -19.07, 2.51, -2.34], ["Si", -16.5, 2.49, -0.42], ["Si", -17.22, 0.83, -3.23], ["Si", -9.48, 10.61, -5.14], ["Si", -19.15, 5.75, -7.95], ["Si", -16.54, 5.77, -6.1], ["Si", -4.28, 0.82, -5.16], ["Si", -3.56, 2.45, -2.33], ["Si", -11.32, -4.1, -6.07], ["Si", -1.64, 0.88, -3.17], ["Si", -4.27, 0.83, 0.56], ["Si", -13.89, 2.5, -13.51], ["Si", -11.33, 2.49, -11.66], ["Si", -12.01, 0.84, -14.46], ["Si", -4.2, 4.07, -10.79], ["Si", -3.49, 5.77, -7.91], ["Si", -11.29, -0.83, -11.65], ["Si", -1.66, 4.1, -8.83], ["Si", -4.26, 4.1, -5.11], ["Si", -13.9, -0.83, -7.94], ["Si", -11.35, -0.84, -6.02], ["Si", -12.04, -2.5, -8.86], ["Si", -14.6, -2.44, -5.18], ["Si", -13.91, -0.82, -2.32], ["Si", -11.33, 5.74, -11.61], ["Si", -12.05, -2.44, -3.25], ["Si", -14.56, 0.8, -10.76], ["Si", -13.9, 2.49, -7.92], ["Si", -11.28, 2.46, -6.15], ["Si", -12.06, 0.81, -8.85], ["Si", -9.47, -5.68, -5.11], ["Si", -8.73, 2.49, -13.53], ["Si", -6.14, 2.43, -11.71], ["Si", -9.45, -2.48, -10.71], ["Si", -8.72, -0.79, -7.98], ["Si", -6.05, -0.88, -6.01], ["Si", -17.22, 4.12, -3.3], ["Ni", -15.53, 0.8, -1.73], ["Ni", -13.0, 2.45, -4.57], ["Ni", -10.45, 2.46, -3.95], ["Ni", -12.93, 0.83, -1.08], ["Ni", -15.45, 7.37, -7.28], ["Ni", -12.85, 2.35, 1.01], ["Ni", -10.38, 2.49, 1.68], ["Ni", -12.9, 7.45, -6.62], ["Ni", -15.44, 4.15, -7.28], ["Ni", -12.97, 5.8, -10.11], ["Ni", -10.43, 5.73, -9.45], ["Ni", -12.92, 4.11, -6.62], ["Ni", -15.54, 4.09, -1.8], ["Ni", -13.05, 5.77, -4.53], ["Ni", -10.44, 5.75, -3.85], ["Ni", -12.85, 4.1, -1.14], ["Ni", -5.1, 4.1, -12.96], ["Ni", -12.95, 5.95, 1.09], ["Ni", -10.39, 5.8, 1.77], ["Ni", -12.89, 10.71, -6.71], ["Ni", -5.14, 0.83, -7.35], ["Ni", -13.0, 9.06, -4.55], ["Ni", -10.44, 9.02, -3.84], ["Ni", -12.93, 7.43, -1.07], ["Ni", -10.34, 4.15, -12.94], ["Ni", -7.81, -0.88, -4.52], ["Ni", -5.3, -0.65, -3.77], ["Ni", -7.73, 4.12, -12.27], ["Ni", -10.41, 0.69, -7.34], ["Ni", -7.77, 2.55, -10.16], ["Ni", -5.22, 2.51, -9.45], ["Ni", -7.63, 0.62, -6.6], ["Ni", -10.38, 0.68, -1.74], ["Ni", -7.8, 2.49, -4.6], ["Ni", -5.26, 2.45, -3.85], ["Ni", -7.62, 0.64, -0.95], ["Ni", -10.31, 7.37, -7.33], ["Ni", -7.93, 2.66, 0.93], ["Ni", -5.15, 2.62, 1.73], ["Ni", -7.79, 7.36, -6.66], ["Ni", -10.41, 4.26, -7.31], ["Ni", -7.91, 5.52, -10.19], ["Ni", -5.11, 5.61, -9.45], ["Ni", -7.62, 4.32, -6.54], ["Ni", -10.38, 4.28, -1.76], ["Ni", -7.79, 5.86, -4.53], ["Ni", -5.22, 5.8, -3.85], ["Ni", -7.65, 4.37, -1.02], ["Ni", -10.35, 10.7, -7.37], ["Ni", -7.8, 5.78, 1.11], ["Ni", -15.6, -0.84, -3.83], ["Ni", -7.75, 10.65, -6.63], ["Ni", -10.33, 7.41, -1.75], ["Ni", -7.91, 8.89, -4.6], ["Ni", -15.52, 2.35, -9.46], ["Ni", -7.73, 7.37, -1.03], ["Ni", -10.3, 7.45, 3.86], ["Ni", -18.19, 2.44, -4.55], ["Ni", -15.61, 2.46, -3.86], ["Ni", -18.1, 0.88, -1.04], ["Ni", -10.33, 10.69, -1.74], ["Ni", -18.5, 5.75, -10.37], ["Ni", -15.4, 5.82, -9.46], ["Ni", -18.16, 4.11, -6.62], ["Ni", -5.15, 0.84, -1.67], ["Ni", -2.65, 2.44, -4.53], ["Ni", -10.41, -4.12, -9.42], ["Ni", -2.58, 0.83, -1.0], ["Ni", -5.05, 7.45, -7.33], ["Ni", -12.99, -4.1, -4.54], ["Ni", -10.44, -4.05, -3.85], ["Ni", -12.87, 0.83, -12.25], ["Ni", -5.1, 4.14, -7.3], ["Ni", -2.61, 5.76, -10.12], ["Ni", -10.49, -0.85, -15.05], ["Ni", -2.54, 4.1, -6.62], ["Ni", -5.14, 4.13, -1.76], ["Ni", -13.0, -0.86, -10.15], ["Ni", -10.44, -0.82, -9.46], ["Ni", -12.93, -2.48, -6.67], ["Ni", -15.53, 4.13, -12.88], ["Ni", -13.03, -0.8, -4.53], ["Ni", -10.42, -0.79, -3.86], ["Ni", -12.96, 4.13, -12.21], ["Ni", -15.49, 0.85, -7.33], ["Ni", -13.01, 2.47, -10.13], ["Ni", -10.51, 2.46, -9.46], ["Ni", -12.94, 0.82, -6.65], ["Ni", -10.34, 0.83, -12.92], ["Ni", -7.92, -3.95, -4.6], ["Ni", -15.63, 2.38, 1.8], ["Ni", -7.81, 0.83, -12.2], ["Ni", -10.35, -2.44, -7.36], ["Ni", -7.84, -0.83, -10.15], ["Ni", -15.62, 5.79, -3.86], ["Ni", -7.74, -2.4, -6.69]]}, "notes_on_the_results": {"doubts": ["In r²SCAN, PBEsol and LDA the cells differ so much that the value is over 15% unsure."]}, "run_times": ["relaxations with the learned potential PET-MAD, and not DFT, 4 runs (192 atoms): 35 to 993 s each on 4 vCPUs (AMD EPYC, Intel Xeon).", "PBEsol test for moments, in VASP, 4 runs (192 atoms): 832 to 1,432 s each on 32 vCPUs (AMD EPYC).", "PBEsol relaxation, in VASP, 4 runs (192 atoms): 1,299 to 2,920 s each on 32 vCPUs (AMD EPYC, Intel Xeon).", "r²SCAN single point with optical matrix elements, in VASP, 6 runs (192 atoms): 1,381 to 2,417 s each on 32 vCPUs (AMD EPYC, Intel Xeon).", "PBEsol single point with optical matrix elements, in VASP, 6 runs (192 atoms): 1,215 to 2,239 s each on 32 vCPUs (AMD EPYC).", "LDA single point with optical matrix elements, in VASP, 6 runs (192 atoms): 884 to 1,961 s each on 32 vCPUs (AMD EPYC, Intel Xeon)."]}